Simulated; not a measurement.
{"formula": "Cs2Ni3S4", "space_group": "P6_3/mmc", "property": "point defect", "of": {"defect": "interstitial S"}, "method": {"name": "HSE06 supercell at one k-point, with the atoms held where r²SCAN+rVV10 left them after a search in PBEsol, and corrected for its size", "program": "VASP 6.6.1, with our DFT code for the band gap and the permittivities, our DFT code for the step to the valence-band top, and pydefect 0.10.1 for the correction", "known_error": "This sort of defect wasn't checked systematically, but donors' levels deeper than 0.1 eV were 0.3 eV from measured ones on average, and anion vacancies' 0.5 eV. Any check of this hybrid's levels against measurement, here or in the notes, used r²SCAN's step from the supercell's highest filled level to the valence-band top. None was repeated with the hybrid's own step, which is used here. That step is calculated in our DFT code, and is taken to be the same in VASP."}, "notes": ["Charges from 0 to −2 were calculated, in a supercell of 54 atoms whose images lie 10.1 Å apart. There, at one mean-value k-point, away from Γ, VASP relaxed eleven defect structures with PBEsol, and then, with r²SCAN+rVV10, the best at each charge that the defect held. A relaxation stops, often at its first step in the second functional, once it is predicted to gain under 4 meV more in the first or 8 meV in the second, and that gain is counted. One that runs out of steps may have up to 50 meV left. The size correction (after Kumagai and Oba) uses a static permittivity of 6.4 to 8.9 by axis.", "Each charge's spin was chosen at a k-point that splits degenerate levels, and in PBEsol unless another came close there, so a higher one may be the true one. Only its likeliest places were calculated, so a lower one may have been missed. Only the nearest neighbours are listed, so longer bonds may be left out.", "The remaining notes are on the crystal's structure and ground state.", "The gap in r²SCAN+rVV10 is typically 20 to 30% too narrow, by our tests."], "caution": "Some of these results are doubtful; see the notes after them.", "structure": {"cell": {"a": 5.81, "c": 14.951}, "sites": [["Cs", "4f", "1/3", "2/3", 0.0877], ["Ni", "6h", 0.8337, 0.6674, 0.25], ["S", "4e", 0, 0, 0.1548], ["S", "4f", "1/3", "2/3", 0.6548]], "relaxed_in": "r²SCAN+rVV10", "starting_structure": "a calculated one from the Materials Project"}, "values": {"host_band_gap_eV": 2.38, "stable_charges": [0, -1], "further_charges_may_be_stable": true, "transition_levels": [{"charges": "0/-1", "above_valence_band_eV": 1.92, "below_conduction_band_eV": 0.46}]}, "ground_state": {"method": "r²SCAN+rVV10", "program": "our DFT code", "energy_above_hull_meV_per_atom": 0, "magnetic_order": "none"}, "notes_on_the_results": {"notes": ["VASP then ran HSE06 on three of the defect's structures and on the perfect cell, with the atoms held. Those are the states that were stable in r²SCAN or might become so, and the hybrid hasn't tested any other charge. The valence-band top is the perfect cell's highest level, moved by HSE06's own step from its k-point to the true top, and the gap of 2.4 eV is HSE06's by our DFT code. The step from the perfect cell's highest filled level to the valence-band top is 0.19 eV, by two HSE06 runs in our DFT code on r²SCAN+rVV10's structures: the perfect supercell at its one k-point, and the crystal's own cell on a k-mesh. Having only one k-point shifts that level, usually downwards through the exact exchange, and counting the step from it cancels that error.", "As the Fermi level rises through the gap, the defect's charge goes from 0 to −1. (0/−1) lies 1.92 eV above the valence-band top and 0.46 eV below the conduction-band bottom. No positive state was found to be stable in the gap.", "Counting from the valence-band top, the study from r²SCAN+rVV10's energies, in the same gap, has (0/−1) at 1.79 eV. Not all of that study's levels are settled.", "At a charge of −1, with one unpaired electron and 73% of the atoms' spin on one Ni, it has 1 S at 2.12 Å. At a charge of 0, it has 1 S at 2.07 Å.", "At a charge of −1, HSE06 leaves a force of 0.9 eV/Å, net of any in the perfect cell, on an atom, so that state might gain up to some tenths of an eV by relaxing.", "This method has missed carriers that trap themselves on low-spin Co in its oxides, so it may miss one on Ni here, and a level near a band edge may in truth be deeper. No run was made at a positive charge, since the search stops where PBEsol shows no level of the defect's own for more holes, so such a state isn't ruled out.", "Another form of this crystal is 3 meV per atom lower, so this one may be unstable to a distortion that this supercell can't hold."]}, "run_times": {"this_property": ["Our DFT code, r²SCAN single point, 2 runs (18 atoms): 14 s (32 k-points) and 19 s (147 k-points) on 4 vCPUs (AMD EPYC).", "Our DFT code, r²SCAN single point with band energies, 3 runs (18 atoms, 32 k-points): from 10 s (bands at 33 k-points) to 11 s (bands at 42 k-points) on 16 vCPUs (AMD EPYC), summing to 31 s.", "Our DFT code, HSE06 single point with band energies (18 atoms, 50 k-points, bands at 3 k-points): 3.4 min on 16 vCPUs (AMD EPYC).", "Our DFT code, r²SCAN single point with band energies (18 atoms, 50 k-points, bands at 4 k-points): 12 s on 4 vCPUs (AMD EPYC).", "Our DFT code, r²SCAN DFPT Γ-point phonons, permittivity and Born charges with their ground state (18 atoms, 81 k-points, further k-points of its own for the field's response): 85 s on 16 vCPUs (AMD EPYC).", "pydefect, finite-size charge corrections, 8 runs: 2 to 3 s each on 4 vCPUs, summing to 17 s.", "Our DFT code, HSE06 single point of the perfect supercell for the step to the valence-band top (54 atoms, 1 k-point): 13 s on 16 vCPUs (Intel Xeon).", "Our DFT code, HSE06 single point with band edges for the step to the valence-band top (18 atoms, 50 k-points): 20 s on 16 vCPUs (Intel Xeon).", "Its runs, timed or not, include those on the perfect crystal, and the semilocal search for the defect's structures."]}}